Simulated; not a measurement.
{"formula": "Y2Fe2CP2", "space_group": "C2/m", "property": "magnetic ground state among collinear orders", "method": {"name": "r²SCAN", "program": "dft", "known_error": "On metals of V to Ni other than oxides and halides in our tests, it told rightly whether a magnet has a net moment or is an antiferromagnet in 82 of 96, made strong magnets' net moments 14% too large on average, and gave moments to 13 of 22 that have no magnetic order. Its competing phases and elements may have used any of our builds. Put on one zero, their energies agreed within 0.13 meV per atom in nine of ten, but about one magnetic run in fifty ended in another state."}, "notes": ["The moments are spins alone, and a site's is that within a sphere whose radius is about 0.4 of its atom's shortest bond.", "r²SCAN puts the magnetic metals Cr, Fe and Co too low in energy beside many of their compounds, so one that has been made can seem unstable, most of all where that element is among its competing phases.", "Plain r²SCAN's moments in the antiferromagnetic metals that we tested were about right where the measured ones are large, but 1 to 2 μB too high where those are about 2 μB or less. Plain r²SCAN also gives moments, small or large, to many metals that have no magnetic order."], "caution": "Some of these results are doubtful; see the notes after them.", "structure": {"cell": {"a": 10.636, "b": 3.751, "c": 6.591, "beta": 125.21}, "sites": [["Y", "4i", 0.4407, 0, 0.697], ["Fe", "4i", 0.1935, 0, 0.0812], ["C", "2a", 0, 0, 0], ["P", "4i", 0.1797, 0, 0.722]], "relaxed_in": "r²SCAN", "starting_structure": "a calculated one, made by putting other elements into a structure from the Materials Project or the Crystallography Open Database and relaxing it with the learned potential PET-OMat"}, "values": {"magnetic_order": "antiferromagnetic", "kind_of_order_is_decided_in_this_method": true, "net_moment_μB_per_formula_unit": 0.0, "site_moments_μB": {"Fe": [1.6, -1.6]}, "list_of_orders": [{"order": "the ground state's order (spins opposed in half of the Fe–Fe pairs at 2.76 Å, all at 3.61 Å, half at 5.27 Å, all at 5.61 Å and half at 5.64 Å)", "energy_meV_per_magnetic_atom": -117}, {"order": "spins opposed in half of the Fe–Fe pairs at 2.76 Å, all at 3.61 Å, half at 5.27 Å, none at 5.61 Å and half at 5.64 Å", "energy_meV_per_magnetic_atom": -104}, {"order": "spins opposed in none of the Fe–Fe pairs at 2.76 Å, all at 3.61 Å, none at 5.27 Å, all at 5.61 Å and all at 5.64 Å", "energy_meV_per_magnetic_atom": -37}, {"order": "spins opposed in none of the Fe–Fe pairs at 2.76 Å, all at 3.61 Å, all at 5.27 Å, none at 5.61 Å and all at 5.64 Å (1.2 μB on Fe)", "energy_meV_per_magnetic_atom": -34}, {"order": "spins opposed in all of the Fe–Fe pairs at 2.76 Å, all at 3.61 Å, all at 5.27 Å, all at 5.61 Å and none at 5.64 Å (1.2 μB on Fe)", "energy_meV_per_magnetic_atom": -26}, {"order": "parallel spins (0.5 μB on Fe)", "energy_meV_per_magnetic_atom": 0}]}, "ground_state": {"method": "r²SCAN", "program": "dft", "energy_above_hull_meV_per_atom": 176}, "notes_on_the_results": {"notes": ["By their coarse meshes of k-points, the list's energies can be several meV off.", "Spins are opposed in half of the Fe–Fe pairs at 2.76 Å and in all at 3.61 Å. The spins form (111) layers 1.2 to 1.5 Å apart, two up and two down.", "This is the lowest state found from 29 collinear starts. The list's distances and energies, per Fe, are from rougher runs with fewer k-points, on one structure close to the final one. With the two compared states relaxed and with the full k-points, this state lies 76 meV per Fe below parallel spins. The list leaves out further states, from +7.7 up.", "In its magnetic order, a distortion shifts atoms by up to 0.01 Å, which is averaged out in the structure that is given."]}}